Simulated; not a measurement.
{"formula": "Sr2ErCu2GaO7", "space_group": "Ima2", "property": "Bader charges", "method": {"name": "r²SCAN+U (U = 3 eV on Cu), with Bader's analysis of the density", "program": "our DFT code", "known_error": "In our tests on ten compounds of lanthanides with 4f in the core, our DFT code's charge on the lanthanide was 0.03 to 0.08 e higher than VASP's, and no other element's differed by more."}, "notes": ["Sites are numbered by element in the order of the structure's list, and are given only where an element's atoms differ by 0.05 e or more.", "A Bader charge is not an oxidation state: in a salt it's usually smaller, and in an alloy it also counts how the atoms share the space.", "Our own script averages the atoms' charges, and gives any maximum of the density on a bond between two like atoms of a non-metal or metalloid to those atoms.", "The remaining notes are on the crystal's structure and ground state.", "Er is calculated as trivalent, with its 4f electrons held in the core, so their moment and levels are left out. Its PAW file is pslibrary's, regenerated with an added f projector that was set by agreement with VASP.", "In our tests on ten oxides and oxychlorides of divalent Cu, the gap in r²SCAN with a U missed measured ones by 0.4 eV on average, and was from 1.0 too narrow to 0.4 too wide.", "r²SCAN+U can choose the wrong magnetic order, or give one to a crystal that really has none."], "values": {"mean_charges_e": {"Sr": 1.61, "Er": 2.2, "Cu": 1.1, "Ga": 1.84, "O": -1.35}, "charges_of_unlike_sites_e": {"O1": -1.4, "O2": -1.31, "O3": -1.31, "O4": -1.41}, "mean_basin_volumes_Å3": {"Sr": 16.3, "Er": 12.1, "Cu": 9.6, "Ga": 9.6, "O": 13.4}}, "structure": {"cell": {"a": 22.836, "b": 5.457, "c": 5.367}, "sites": [["Sr", "8c", 0.1504, 0.0152, 0], ["Er", "4a", 0, 0, 0.002], ["Cu", "8c", 0.0714, 0.5007, 0.0038], ["Ga", "4b", 0.25, 0.5701, 0.96], ["O", "4b", 0.25, 0.6166, 0.6098], ["O", "8c", 0.061, 0.2365, 0.2406], ["O", "8c", 0.0633, 0.764, 0.7682], ["O", "8c", 0.1759, 0.0414, 0.5244]], "relaxed_in": "r²SCAN+U (U = 3 eV on Cu)", "starting_structure": "a calculated one from the Materials Project"}, "ground_state": {"method": "r²SCAN+U", "program": "our DFT code", "energy_above_hull_meV_per_atom": 2, "magnetic_order_without_4f_moments": "antiferromagnetic"}, "run_times": {"this_property": ["Our DFT code, r²SCAN+U single point with Bader charges (26 atoms, 147 k-points, spin-polarised): 2.1 min on 16 vCPUs (AMD EPYC)."]}}